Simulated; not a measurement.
{"material": "amorphous Sr₀.₈Hf₀.₂O₁.₂ on 4H-SiC", "family": "amorphous insulators on GaN and silicon carbide", "design": {"channel": "4H-SiC", "host": "Sr", "guest": "Hf", "share": 0.2, "nitrogen": 0}, "what": "one periodic stack of amorphous Sr₀.₈Hf₀.₂O₁.₂ and 4H-SiC(0001), with two interfaces", "formula": "Hf8Sr32C120H24O60Si120", "method": "Quenched from the melt with the learned potential PET-MAD, and partly relaxed in r²SCAN with the channel's inner planes held. The barriers use this stack's line-up, HSE06 edges for the channel, and dielectric-dependent PBE0 edges for the vibrating glass. The channel is two mirrored halves, whose backs are capped with hydrogen and face each other across a gap.", "check_against_measurements": {"summary": "Barriers for holes were compared with 18 photoemission values from three groups, mostly of simple oxides on GaN. A change of insulator within one group's values was 0.63 eV off, against 1.03 eV for predicting no change, but among the metal oxides alone it was hardly better than predicting no change. Barriers for electrons failed the same check (1.6 eV off, no better than no change), and oxynitrides, the interface's own dipole and the other properties are unchecked.", "properties": {"barrier for holes": {"bar": "missed, with an error in a change of 0.63 eV, where 0.5 was allowed and predicting no change gives 1.03", "least_change_taken_as_resolved": "0.65 eV"}}, "failed": {"barrier for electrons": "an error in a change of 1.63 eV, against a bar of 0.50 and 1.60 for predicting no change"}}, "known_limit": "Against 12 measured cases on GaN and SiC, ten of this method's conduction edges were within about 0.8 eV, as often high as low. MgO's was about 3 eV too low, and that of an oxide of Al and Ti 1.5 eV too high. So a change in the barrier for electrons between insulators was no better than predicting none.", "caveats": ["By our own rule, a cell is partly crystallised if its cations' strongest Bragg peak is over half a perfect crystal's. Glassy ones have 0.15 to 0.4 of it, and some lie between.", "The hybrid's gaps of these glasses can miss those of real films by about 2 eV either way. Silica's is 9.9 eV against a measured 8.9 (Afanas'ev and Stesmans, 2000), and MgO's barriers on GaN are 2.3 eV for holes and 0.1 for electrons, against a measured 1.2 and 2.8 (Supardan and colleagues, 2019)."], "quench_ps": 13.8, "partly_crystallised": false, "strongest_bragg_peak_of_the_cations": 0.298, "barriers_ev": {"electrons": -0.594, "holes": 2.271}, "r2scan_gap_at_one_k_point_ev": 1.253, "largest_force_left_ev_angstrom": 0.105, "structure_from_learned_potential": {"lattice_angstrom": [[9.228, 5.328, 0.0], [-9.228, 5.328, 0.0], [0.0, 0.0, 49.128]], "sites_fractional": [["Si", 0.0027, 0.5038, 0.5582], ["Si", 0.1633, 0.8335, 0.5592], ["Si", 0.9947, 0.9964, 0.5589], ["Si", 0.1699, 0.3372, 0.5606], ["Si", 0.3325, 0.6734, 0.5582], ["Si", 0.336, 0.1664, 0.5605], ["Si", 0.4993, 0.5087, 0.5592], ["Si", 0.6658, 0.8416, 0.5582], ["Si", 0.5002, 0.0008, 0.558], ["Si", 0.6671, 0.3345, 0.5493], ["Si", 0.8327, 0.6676, 0.5594], ["Si", 0.8373, 0.1722, 0.5571], ["C", 0.1641, 0.6694, 0.5447], ["C", 0.3325, 0.0003, 0.5461], ["C", 0.168, 0.1674, 0.5471], ["C", 0.3324, 0.5029, 0.5456], ["C", 0.5005, 0.8373, 0.5442], ["C", 0.4997, 0.3368, 0.5459], ["C", 0.6686, 0.6723, 0.5462], ["C", 0.8337, 0.0042, 0.5446], ["C", 0.667, 0.1674, 0.544], ["C", 0.8345, 0.5026, 0.5448], ["C", 0.9975, 0.8317, 0.5453], ["C", 0.004, 0.338, 0.5455], ["Si", 0.1664, 0.6673, 0.5068], ["Si", 0.3321, 0.9992, 0.5073], ["Si", 0.1667, 0.1666, 0.5079], ["Si", 0.3328, 0.5005, 0.5073], ["Si", 0.4998, 0.8337, 0.5065], ["Si", 0.4985, 0.3337, 0.5063], ["Si", 0.6671, 0.6685, 0.5073], ["Si", 0.8336, 0.0005, 0.5067], ["Si", 0.6666, 0.1656, 0.5055], ["Si", 0.8347, 0.5017, 0.5058], ["Si", 0.9994, 0.833, 0.507], ["Si", 0.002, 0.3344, 0.507], ["C", 0.1667, 0.5, 0.4939], ["C", 0.3333, 0.8333, 0.4939], ["C", 0.1667, 1.0, 0.4939], ["C", 0.3333, 0.3333, 0.4939], ["C", 0.5, 0.6667, 0.4939], ["C", 0.5, 0.1667, 0.4939], ["C", 0.6667, 0.5, 0.4939], ["C", 0.8333, 0.8333, 0.4939], ["C", 0.6667, 1.0, 0.4939], ["C", 0.8333, 0.3333, 0.4939], ["C", 0.0, 0.6667, 0.4939], ["C", 0.0, 0.1667, 0.4939], ["Si", 0.1667, 0.5, 0.4553], ["Si", 0.3333, 0.8333, 0.4553], ["Si", 0.1667, 1.0, 0.4553], ["Si", 0.3333, 0.3333, 0.4553], ["Si", 0.5, 0.6667, 0.4553], ["Si", 0.5, 0.1667, 0.4553], ["Si", 0.6667, 0.5, 0.4553], ["Si", 0.8333, 0.8333, 0.4553], ["Si", 0.6667, 1.0, 0.4553], ["Si", 0.8333, 0.3333, 0.4553], ["Si", 0.0, 0.6667, 0.4553], ["Si", 0.0, 0.1667, 0.4553], ["C", 0.1667, 0.6667, 0.4425], ["C", 0.3333, 0.0, 0.4425], ["C", 0.1667, 0.1667, 0.4425], ["C", 0.3333, 0.5, 0.4425], ["C", 0.5, 0.8333, 0.4425], ["C", 0.5, 0.3333, 0.4425], ["C", 0.6667, 0.6667, 0.4425], ["C", 0.8333, 0.0, 0.4425], ["C", 0.6667, 0.1667, 0.4425], ["C", 0.8333, 0.5, 0.4425], ["C", 0.0, 0.8333, 0.4425], ["C", 0.0, 0.3333, 0.4425], ["Si", 0.1667, 0.6667, 0.4041], ["Si", 0.3333, 0.0, 0.4041], ["Si", 0.1667, 0.1667, 0.4041], ["Si", 0.3333, 0.5, 0.4041], ["Si", 0.5, 0.8333, 0.4041], ["Si", 0.5, 0.3333, 0.4041], ["Si", 0.6667, 0.6667, 0.4041], ["Si", 0.8333, 0.0, 0.4041], ["Si", 0.6667, 0.1667, 0.4041], ["Si", 0.8333, 0.5, 0.4041], ["Si", 0.0, 0.8333, 0.4041], ["Si", 0.0, 0.3333, 0.4041], ["C", 1.0, 0.5, 0.3914], ["C", 0.1667, 0.8333, 0.3914], ["C", 0.0, 0.0, 0.3914], ["C", 0.1667, 0.3333, 0.3914], ["C", 0.3333, 0.6667, 0.3914], ["C", 0.3333, 0.1667, 0.3914], ["C", 0.5, 0.5, 0.3914], ["C", 0.6667, 0.8333, 0.3914], ["C", 0.5, 1.0, 0.3914], ["C", 0.6667, 0.3333, 0.3914], ["C", 0.8333, 0.6667, 0.3914], ["C", 0.8333, 0.1667, 0.3914], ["Si", 1.0, 0.5, 0.3528], ["Si", 0.1667, 0.8333, 0.3528], ["Si", 0.0, 0.0, 0.3528], ["Si", 0.1667, 0.3333, 0.3528], ["Si", 0.3333, 0.6667, 0.3528], ["Si", 0.3333, 0.1667, 0.3528], ["Si", 0.5, 0.5, 0.3528], ["Si", 0.6667, 0.8333, 0.3528], ["Si", 0.5, 1.0, 0.3528], ["Si", 0.6667, 0.3333, 0.3528], ["Si", 0.8333, 0.6667, 0.3528], ["Si", 0.8333, 0.1667, 0.3528], ["C", 0.1667, 0.6667, 0.34], ["C", 0.3333, 0.0, 0.34], ["C", 0.1667, 0.1667, 0.34], ["C", 0.3333, 0.5, 0.34], ["C", 0.5, 0.8333, 0.34], ["C", 0.5, 0.3333, 0.34], ["C", 0.6667, 0.6667, 0.34], ["C", 0.8333, 0.0, 0.34], ["C", 0.6667, 0.1667, 0.34], ["C", 0.8333, 0.5, 0.34], ["C", 0.0, 0.8333, 0.34], ["C", 0.0, 0.3333, 0.34], ["H", 0.1667, 0.6667, 0.3182], ["H", 0.3333, 0.0, 0.3182], ["H", 0.1667, 0.1667, 0.3182], ["H", 0.3333, 0.5, 0.3182], ["H", 0.5, 0.8333, 0.3182], ["H", 0.5, 0.3333, 0.3182], ["H", 0.6667, 0.6667, 0.3182], ["H", 0.8333, 0.0, 0.3182], ["H", 0.6667, 0.1667, 0.3182], ["H", 0.8333, 0.5, 0.3182], ["H", 0.0, 0.8333, 0.3182], ["H", 0.0, 0.3333, 0.3182], ["Si", 0.0006, 0.4989, 0.9978], ["Si", 0.1762, 0.8381, 0.9986], ["Si", 0.9993, 0.9969, 0.0085], ["Si", 0.1663, 0.3339, 0.0008], ["Si", 0.3303, 0.6607, 0.9989], ["Si", 0.3348, 0.1666, 0.999], ["Si", 0.5035, 0.5026, 0.0008], ["Si", 0.6658, 0.8306, 0.998], ["Si", 0.5065, 0.0082, 0.9979], ["Si", 0.6629, 0.3335, 0.0005], ["Si", 0.8352, 0.6668, 0.9986], ["Si", 0.8373, 0.1668, 0.9989], ["C", 0.1665, 0.666, 0.0119], ["C", 0.3379, 0.0038, 0.0125], ["C", 0.1669, 0.1659, 0.013], ["C", 0.3343, 0.4988, 0.0132], ["C", 0.4992, 0.8329, 0.011], ["C", 0.4971, 0.3331, 0.0136], ["C", 0.6701, 0.6685, 0.0128], ["C", 0.832, 0.9978, 0.013], ["C", 0.672, 0.1696, 0.0127], ["C", 0.8347, 0.5005, 0.012], ["C", 0.0039, 0.8321, 0.0129], ["C", 0.0008, 0.3342, 0.0128], ["Si", 0.1669, 0.6665, 0.0504], ["Si", 0.335, 0.0008, 0.0507], ["Si", 0.1678, 0.1674, 0.052], ["Si", 0.3336, 0.5005, 0.0513], ["Si", 0.4993, 0.833, 0.05], ["Si", 0.4996, 0.333, 0.0513], ["Si", 0.667, 0.6668, 0.0509], ["Si", 0.8317, 0.9995, 0.0518], ["Si", 0.6677, 0.1673, 0.0508], ["Si", 0.8337, 0.4998, 0.0505], ["Si", 0.0007, 0.8319, 0.0518], ["Si", 0.9996, 0.3344, 0.0509], ["C", 0.1667, 0.5, 0.064], ["C", 0.3333, 0.8333, 0.064], ["C", 0.1667, 1.0, 0.064], ["C", 0.3333, 0.3333, 0.064], ["C", 0.5, 0.6667, 0.064], ["C", 0.5, 0.1667, 0.064], ["C", 0.6667, 0.5, 0.064], ["C", 0.8333, 0.8333, 0.064], ["C", 0.6667, 1.0, 0.064], ["C", 0.8333, 0.3333, 0.064], ["C", 0.0, 0.6667, 0.064], ["C", 0.0, 0.1667, 0.064], ["Si", 0.1667, 0.5, 0.1025], ["Si", 0.3333, 0.8333, 0.1025], ["Si", 0.1667, 1.0, 0.1025], ["Si", 0.3333, 0.3333, 0.1025], ["Si", 0.5, 0.6667, 0.1025], ["Si", 0.5, 0.1667, 0.1025], ["Si", 0.6667, 0.5, 0.1025], ["Si", 0.8333, 0.8333, 0.1025], ["Si", 0.6667, 1.0, 0.1025], ["Si", 0.8333, 0.3333, 0.1025], ["Si", 0.0, 0.6667, 0.1025], ["Si", 0.0, 0.1667, 0.1025], ["C", 0.1667, 0.6667, 0.1153], ["C", 0.3333, 0.0, 0.1153], ["C", 0.1667, 0.1667, 0.1153], ["C", 0.3333, 0.5, 0.1153], ["C", 0.5, 0.8333, 0.1153], ["C", 0.5, 0.3333, 0.1153], ["C", 0.6667, 0.6667, 0.1153], ["C", 0.8333, 0.0, 0.1153], ["C", 0.6667, 0.1667, 0.1153], ["C", 0.8333, 0.5, 0.1153], ["C", 0.0, 0.8333, 0.1153], ["C", 0.0, 0.3333, 0.1153], ["Si", 0.1667, 0.6667, 0.1538], ["Si", 0.3333, 0.0, 0.1538], ["Si", 0.1667, 0.1667, 0.1538], ["Si", 0.3333, 0.5, 0.1538], ["Si", 0.5, 0.8333, 0.1538], ["Si", 0.5, 0.3333, 0.1538], ["Si", 0.6667, 0.6667, 0.1538], ["Si", 0.8333, 0.0, 0.1538], ["Si", 0.6667, 0.1667, 0.1538], ["Si", 0.8333, 0.5, 0.1538], ["Si", 0.0, 0.8333, 0.1538], ["Si", 0.0, 0.3333, 0.1538], ["C", 1.0, 0.5, 0.1665], ["C", 0.1667, 0.8333, 0.1665], ["C", 0.0, 0.0, 0.1665], ["C", 0.1667, 0.3333, 0.1665], ["C", 0.3333, 0.6667, 0.1665], ["C", 0.3333, 0.1667, 0.1665], ["C", 0.5, 0.5, 0.1665], ["C", 0.6667, 0.8333, 0.1665], ["C", 0.5, 1.0, 0.1665], ["C", 0.6667, 0.3333, 0.1665], ["C", 0.8333, 0.6667, 0.1665], ["C", 0.8333, 0.1667, 0.1665], ["Si", 1.0, 0.5, 0.205], ["Si", 0.1667, 0.8333, 0.205], ["Si", 0.0, 0.0, 0.205], ["Si", 0.1667, 0.3333, 0.205], ["Si", 0.3333, 0.6667, 0.205], ["Si", 0.3333, 0.1667, 0.205], ["Si", 0.5, 0.5, 0.205], ["Si", 0.6667, 0.8333, 0.205], ["Si", 0.5, 1.0, 0.205], ["Si", 0.6667, 0.3333, 0.205], ["Si", 0.8333, 0.6667, 0.205], ["Si", 0.8333, 0.1667, 0.205], ["C", 0.1667, 0.6667, 0.2178], ["C", 0.3333, 0.0, 0.2178], ["C", 0.1667, 0.1667, 0.2178], ["C", 0.3333, 0.5, 0.2178], ["C", 0.5, 0.8333, 0.2178], ["C", 0.5, 0.3333, 0.2178], ["C", 0.6667, 0.6667, 0.2178], ["C", 0.8333, 0.0, 0.2178], ["C", 0.6667, 0.1667, 0.2178], ["C", 0.8333, 0.5, 0.2178], ["C", 0.0, 0.8333, 0.2178], ["C", 0.0, 0.3333, 0.2178], ["H", 0.1667, 0.6667, 0.2396], ["H", 0.3333, 0.0, 0.2396], ["H", 0.1667, 0.1667, 0.2396], ["H", 0.3333, 0.5, 0.2396], ["H", 0.5, 0.8333, 0.2396], ["H", 0.5, 0.3333, 0.2396], ["H", 0.6667, 0.6667, 0.2396], ["H", 0.8333, 0.0, 0.2396], ["H", 0.6667, 0.1667, 0.2396], ["H", 0.8333, 0.5, 0.2396], ["H", 0.0, 0.8333, 0.2396], ["H", 0.0, 0.3333, 0.2396], ["Sr", 0.1634, 0.4532, 0.7924], ["O", 0.8326, 0.6466, 0.5927], ["O", 0.2948, 0.1346, 0.6606], ["Sr", 0.8891, 0.7609, 0.8057], ["O", 0.027, 0.3204, 0.9144], ["O", 0.8663, 0.0755, 0.6391], ["Sr", 0.164, 0.7504, 0.749], ["Sr", 0.4033, 0.6134, 0.6255], ["O", 0.2972, 0.976, 0.8272], ["Sr", 0.4832, 0.8032, 0.689], ["O", 0.6091, 0.2915, 0.76], ["O", 0.9798, 0.9326, 0.8414], ["O", 0.514, 0.5109, 0.9674], ["O", 0.934, 0.3323, 0.6885], ["O", 0.2767, 0.8466, 0.7032], ["O", 0.3451, 0.6456, 0.8245], ["O", 0.5419, 0.872, 0.6423], ["O", 0.1603, 0.6994, 0.858], ["O", 0.8779, 0.4892, 0.6473], ["O", 0.9155, 0.6795, 0.7285], ["Sr", 0.7075, 0.6941, 0.9302], ["Sr", 0.4207, 0.3808, 0.6776], ["O", 0.5028, 0.512, 0.5917], ["O", 0.3162, 0.6333, 0.9659], ["O", 0.6455, 0.1004, 0.6931], ["Sr", 0.8177, 0.8397, 0.7431], ["Sr", 0.1526, 0.1315, 0.62], ["Sr", 0.4381, 0.7306, 0.8706], ["O", 0.0281, 0.0699, 0.722], ["Sr", 0.4771, 0.8383, 0.9389], ["Sr", 0.1279, 0.9457, 0.6877], ["Sr", 0.0307, 0.6954, 0.9361], ["O", 0.0868, 0.4822, 0.7478], ["Sr", 0.4879, 0.0742, 0.7855], ["Hf", 0.1756, 0.126, 0.7528], ["O", 0.6641, 0.8617, 0.5911], ["Hf", 0.2323, 0.7673, 0.8197], ["O", 0.6586, 0.1944, 0.6359], ["Hf", 0.2087, 0.465, 0.9356], ["O", 0.3632, 0.8061, 0.7851], ["O", 0.2791, 0.0202, 0.755], ["Hf", 0.7431, 0.2889, 0.6719], ["O", 0.1674, 0.3373, 0.5939], ["Hf", 0.4788, 0.3499, 0.9429], ["O", 0.6512, 0.3739, 0.6947], ["Sr", 0.831, 0.9558, 0.8758], ["Sr", 0.7812, 0.6358, 0.6816], ["O", 0.6722, 0.833, 0.9654], ["O", 0.2626, 0.2934, 0.7804], ["O", 0.5217, 0.0192, 0.5907], ["O", 0.8294, 0.1806, 0.5898], ["Hf", 0.0136, 0.6671, 0.6201], ["Sr", 0.0238, 0.102, 0.9421], ["Sr", 0.8423, 0.0526, 0.6873], ["Sr", 0.5051, 0.437, 0.759], ["O", 0.6324, 0.6822, 0.7828], ["O", 0.8526, 0.6819, 0.9662], ["Hf", 0.5396, 0.787, 0.8], ["Sr", 0.8367, 0.4212, 0.7368], ["O", 0.8507, 0.1562, 0.9665], ["O", 0.0005, 0.4918, 0.9642], ["Sr", 0.1134, 0.6036, 0.6815], ["O", 0.9909, 0.5091, 0.5912], ["O", 0.2587, 0.626, 0.9087], ["O", 0.6566, 0.9785, 0.7822], ["Sr", 0.8616, 0.072, 0.81], ["O", 0.9746, 0.9743, 0.5911], ["O", 0.1628, 0.3242, 0.9681], ["O", 0.357, 0.1726, 0.5933], ["O", 0.6483, 0.8673, 0.8348], ["O", 0.5198, 0.0291, 0.9658], ["O", 0.6449, 0.4267, 0.9187], ["Sr", 0.6133, 0.3953, 0.6139], ["O", 0.0538, 0.6733, 0.799], ["Sr", 0.1257, 0.8928, 0.8725], ["O", 0.1851, 0.6839, 0.638], ["Sr", 0.7883, 0.2961, 0.938], ["O", 0.1832, 0.8479, 0.9663], ["Sr", 0.4609, 0.1278, 0.7161], ["O", 0.967, 0.8878, 0.9084], ["O", 0.3272, 0.177, 0.966], ["O", 0.0541, 0.2835, 0.8315], ["Hf", 0.6809, 0.0296, 0.6177], ["Sr", 0.1451, 0.3602, 0.7148], ["O", 0.5979, 0.5539, 0.6472], ["Sr", 0.9904, 0.3429, 0.6232], ["O", 0.7083, 0.8053, 0.701], ["Sr", 0.186, 0.1373, 0.8207], ["O", 0.331, 0.6923, 0.5899], ["O", 0.9881, 0.798, 0.6485], ["O", 0.0084, 0.9999, 0.781], ["O", 0.6244, 0.8295, 0.9015], ["O", 0.3001, 0.5323, 0.6818], ["Sr", 0.3514, 0.9517, 0.6269], ["O", 0.3285, 0.2788, 0.7255], ["Sr", 0.0959, 0.4468, 0.8698], ["Sr", 0.7854, 0.7987, 0.6234], ["O", 0.1507, 0.8302, 0.5926], ["O", 0.6397, 0.3331, 0.9682], ["O", 0.3358, 0.3915, 0.9221]]}, "structure_after_r2scan": {"lattice_angstrom": [[9.228, 5.328, 0.0], [-9.228, 5.328, 0.0], [0.0, 0.0, 49.128]], "sites_fractional": [["Si", 0.9997, 0.4991, 0.5578], ["Si", 0.1595, 0.8288, 0.5592], ["Si", 0.9913, 0.9924, 0.5588], ["Si", 0.1683, 0.3341, 0.5607], ["Si", 0.3318, 0.6721, 0.5584], ["Si", 0.3332, 0.1632, 0.5603], ["Si", 0.4994, 0.507, 0.5589], ["Si", 0.6646, 0.839, 0.5574], ["Si", 0.4983, 0.998, 0.5576], ["Si", 0.6657, 0.332, 0.5488], ["Si", 0.8303, 0.6638, 0.5587], ["Si", 0.8347, 0.1684, 0.5571], ["C", 0.1626, 0.6661, 0.545], ["C", 0.3299, 0.9969, 0.5463], ["C", 0.1655, 0.1645, 0.5473], ["C", 0.3314, 0.5012, 0.546], ["C", 0.4987, 0.8347, 0.544], ["C", 0.4981, 0.3344, 0.546], ["C", 0.6674, 0.6701, 0.5458], ["C", 0.8323, 0.0021, 0.5444], ["C", 0.6654, 0.1651, 0.544], ["C", 0.8329, 0.4998, 0.5445], ["C", 0.9959, 0.8292, 0.5452], ["C", 0.0021, 0.3343, 0.5457], ["Si", 0.1662, 0.6666, 0.507], ["Si", 0.3314, 0.9982, 0.5074], ["Si", 0.1661, 0.1658, 0.508], ["Si", 0.3326, 0.5004, 0.5075], ["Si", 0.4993, 0.8331, 0.5065], ["Si", 0.4985, 0.3333, 0.5062], ["Si", 0.667, 0.6682, 0.5071], ["Si", 0.8337, 0.0004, 0.5066], ["Si", 0.6664, 0.1653, 0.5054], ["Si", 0.8344, 0.5011, 0.5056], ["Si", 0.9991, 0.8326, 0.507], ["Si", 0.0018, 0.3337, 0.5071], ["C", 0.1667, 0.5, 0.4939], ["C", 0.3333, 0.8333, 0.4939], ["C", 0.1667, 1.0, 0.4939], ["C", 0.3333, 0.3333, 0.4939], ["C", 0.5, 0.6667, 0.4939], ["C", 0.5, 0.1667, 0.4939], ["C", 0.6667, 0.5, 0.4939], ["C", 0.8333, 0.8333, 0.4939], ["C", 0.6667, 1.0, 0.4939], ["C", 0.8333, 0.3333, 0.4939], ["C", 0.0, 0.6667, 0.4939], ["C", 0.0, 0.1667, 0.4939], ["Si", 0.1667, 0.5, 0.4553], ["Si", 0.3333, 0.8333, 0.4553], ["Si", 0.1667, 1.0, 0.4553], ["Si", 0.3333, 0.3333, 0.4553], ["Si", 0.5, 0.6667, 0.4553], ["Si", 0.5, 0.1667, 0.4553], ["Si", 0.6667, 0.5, 0.4553], ["Si", 0.8333, 0.8333, 0.4553], ["Si", 0.6667, 1.0, 0.4553], ["Si", 0.8333, 0.3333, 0.4553], ["Si", 0.0, 0.6667, 0.4553], ["Si", 0.0, 0.1667, 0.4553], ["C", 0.1667, 0.6667, 0.4425], ["C", 0.3333, 0.0, 0.4425], ["C", 0.1667, 0.1667, 0.4425], ["C", 0.3333, 0.5, 0.4425], ["C", 0.5, 0.8333, 0.4425], ["C", 0.5, 0.3333, 0.4425], ["C", 0.6667, 0.6667, 0.4425], ["C", 0.8333, 0.0, 0.4425], ["C", 0.6667, 0.1667, 0.4425], ["C", 0.8333, 0.5, 0.4425], ["C", 0.0, 0.8333, 0.4425], ["C", 0.0, 0.3333, 0.4425], ["Si", 0.1667, 0.6667, 0.4041], ["Si", 0.3333, 0.0, 0.4041], ["Si", 0.1667, 0.1667, 0.4041], ["Si", 0.3333, 0.5, 0.4041], ["Si", 0.5, 0.8333, 0.4041], ["Si", 0.5, 0.3333, 0.4041], ["Si", 0.6667, 0.6667, 0.4041], ["Si", 0.8333, 0.0, 0.4041], ["Si", 0.6667, 0.1667, 0.4041], ["Si", 0.8333, 0.5, 0.4041], ["Si", 0.0, 0.8333, 0.4041], ["Si", 0.0, 0.3333, 0.4041], ["C", 1.0, 0.5, 0.3914], ["C", 0.1667, 0.8333, 0.3914], ["C", 0.0, 0.0, 0.3914], ["C", 0.1667, 0.3333, 0.3914], ["C", 0.3333, 0.6667, 0.3914], ["C", 0.3333, 0.1667, 0.3914], ["C", 0.5, 0.5, 0.3914], ["C", 0.6667, 0.8333, 0.3914], ["C", 0.5, 1.0, 0.3914], ["C", 0.6667, 0.3333, 0.3914], ["C", 0.8333, 0.6667, 0.3914], ["C", 0.8333, 0.1667, 0.3914], ["Si", 1.0, 0.5, 0.3528], ["Si", 0.1667, 0.8333, 0.3528], ["Si", 0.0, 0.0, 0.3528], ["Si", 0.1667, 0.3333, 0.3528], ["Si", 0.3333, 0.6667, 0.3528], ["Si", 0.3333, 0.1667, 0.3528], ["Si", 0.5, 0.5, 0.3528], ["Si", 0.6667, 0.8333, 0.3528], ["Si", 0.5, 1.0, 0.3528], ["Si", 0.6667, 0.3333, 0.3528], ["Si", 0.8333, 0.6667, 0.3528], ["Si", 0.8333, 0.1667, 0.3528], ["C", 0.1667, 0.6667, 0.34], ["C", 0.3333, 0.0, 0.34], ["C", 0.1667, 0.1667, 0.34], ["C", 0.3333, 0.5, 0.34], ["C", 0.5, 0.8333, 0.34], ["C", 0.5, 0.3333, 0.34], ["C", 0.6667, 0.6667, 0.34], ["C", 0.8333, 0.0, 0.34], ["C", 0.6667, 0.1667, 0.34], ["C", 0.8333, 0.5, 0.34], ["C", 0.0, 0.8333, 0.34], ["C", 0.0, 0.3333, 0.34], ["H", 0.1667, 0.6667, 0.3182], ["H", 0.3333, 0.0, 0.3182], ["H", 0.1667, 0.1667, 0.3182], ["H", 0.3333, 0.5, 0.3182], ["H", 0.5, 0.8333, 0.3182], ["H", 0.5, 0.3333, 0.3182], ["H", 0.6667, 0.6667, 0.3182], ["H", 0.8333, 0.0, 0.3182], ["H", 0.6667, 0.1667, 0.3182], ["H", 0.8333, 0.5, 0.3182], ["H", 0.0, 0.8333, 0.3182], ["H", 0.0, 0.3333, 0.3182], ["Si", 0.0001, 0.4969, 0.9979], ["Si", 0.1761, 0.8373, 0.9987], ["Si", 0.9993, 0.9962, 0.0092], ["Si", 0.1663, 0.3328, 0.0006], ["Si", 0.3288, 0.6597, 0.9989], ["Si", 0.3337, 0.1651, 0.9989], ["Si", 0.5033, 0.5032, 0.0009], ["Si", 0.6669, 0.8315, 0.9983], ["Si", 0.5064, 0.0087, 0.9976], ["Si", 0.6618, 0.3349, 0.0003], ["Si", 0.836, 0.6661, 0.9993], ["Si", 0.8366, 0.167, 0.9995], ["C", 0.1656, 0.6652, 0.0118], ["C", 0.338, 0.0032, 0.0122], ["C", 0.167, 0.1654, 0.0128], ["C", 0.334, 0.4984, 0.0129], ["C", 0.4988, 0.8328, 0.0105], ["C", 0.496, 0.333, 0.0134], ["C", 0.6704, 0.6686, 0.0127], ["C", 0.832, 0.9979, 0.0131], ["C", 0.671, 0.1704, 0.0124], ["C", 0.8345, 0.4992, 0.0119], ["C", 0.0043, 0.8318, 0.0129], ["C", 0.0014, 0.3337, 0.0128], ["Si", 0.1666, 0.6662, 0.0504], ["Si", 0.3351, 0.0008, 0.0506], ["Si", 0.1677, 0.1672, 0.0522], ["Si", 0.3333, 0.5002, 0.0512], ["Si", 0.4989, 0.8328, 0.0499], ["Si", 0.4992, 0.3328, 0.0513], ["Si", 0.6669, 0.6666, 0.0509], ["Si", 0.8319, 0.9994, 0.0521], ["Si", 0.6675, 0.1678, 0.0507], ["Si", 0.8335, 0.4993, 0.0506], ["Si", 0.0007, 0.832, 0.052], ["Si", 0.9999, 0.3344, 0.051], ["C", 0.1667, 0.5, 0.064], ["C", 0.3333, 0.8333, 0.064], ["C", 0.1667, 1.0, 0.064], ["C", 0.3333, 0.3333, 0.064], ["C", 0.5, 0.6667, 0.064], ["C", 0.5, 0.1667, 0.064], ["C", 0.6667, 0.5, 0.064], ["C", 0.8333, 0.8333, 0.064], ["C", 0.6667, 1.0, 0.064], ["C", 0.8333, 0.3333, 0.064], ["C", 0.0, 0.6667, 0.064], ["C", 0.0, 0.1667, 0.064], ["Si", 0.1667, 0.5, 0.1025], ["Si", 0.3333, 0.8333, 0.1025], ["Si", 0.1667, 1.0, 0.1025], ["Si", 0.3333, 0.3333, 0.1025], ["Si", 0.5, 0.6667, 0.1025], ["Si", 0.5, 0.1667, 0.1025], ["Si", 0.6667, 0.5, 0.1025], ["Si", 0.8333, 0.8333, 0.1025], ["Si", 0.6667, 1.0, 0.1025], ["Si", 0.8333, 0.3333, 0.1025], ["Si", 0.0, 0.6667, 0.1025], ["Si", 0.0, 0.1667, 0.1025], ["C", 0.1667, 0.6667, 0.1153], ["C", 0.3333, 0.0, 0.1153], ["C", 0.1667, 0.1667, 0.1153], ["C", 0.3333, 0.5, 0.1153], ["C", 0.5, 0.8333, 0.1153], ["C", 0.5, 0.3333, 0.1153], ["C", 0.6667, 0.6667, 0.1153], ["C", 0.8333, 0.0, 0.1153], ["C", 0.6667, 0.1667, 0.1153], ["C", 0.8333, 0.5, 0.1153], ["C", 0.0, 0.8333, 0.1153], ["C", 0.0, 0.3333, 0.1153], ["Si", 0.1667, 0.6667, 0.1538], ["Si", 0.3333, 0.0, 0.1538], ["Si", 0.1667, 0.1667, 0.1538], ["Si", 0.3333, 0.5, 0.1538], ["Si", 0.5, 0.8333, 0.1538], ["Si", 0.5, 0.3333, 0.1538], ["Si", 0.6667, 0.6667, 0.1538], ["Si", 0.8333, 0.0, 0.1538], ["Si", 0.6667, 0.1667, 0.1538], ["Si", 0.8333, 0.5, 0.1538], ["Si", 0.0, 0.8333, 0.1538], ["Si", 0.0, 0.3333, 0.1538], ["C", 1.0, 0.5, 0.1665], ["C", 0.1667, 0.8333, 0.1665], ["C", 0.0, 0.0, 0.1665], ["C", 0.1667, 0.3333, 0.1665], ["C", 0.3333, 0.6667, 0.1665], ["C", 0.3333, 0.1667, 0.1665], ["C", 0.5, 0.5, 0.1665], ["C", 0.6667, 0.8333, 0.1665], ["C", 0.5, 1.0, 0.1665], ["C", 0.6667, 0.3333, 0.1665], ["C", 0.8333, 0.6667, 0.1665], ["C", 0.8333, 0.1667, 0.1665], ["Si", 1.0, 0.5, 0.205], ["Si", 0.1667, 0.8333, 0.205], ["Si", 0.0, 0.0, 0.205], ["Si", 0.1667, 0.3333, 0.205], ["Si", 0.3333, 0.6667, 0.205], ["Si", 0.3333, 0.1667, 0.205], ["Si", 0.5, 0.5, 0.205], ["Si", 0.6667, 0.8333, 0.205], ["Si", 0.5, 1.0, 0.205], ["Si", 0.6667, 0.3333, 0.205], ["Si", 0.8333, 0.6667, 0.205], ["Si", 0.8333, 0.1667, 0.205], ["C", 0.1667, 0.6667, 0.2178], ["C", 0.3333, 0.0, 0.2178], ["C", 0.1667, 0.1667, 0.2178], ["C", 0.3333, 0.5, 0.2178], ["C", 0.5, 0.8333, 0.2178], ["C", 0.5, 0.3333, 0.2178], ["C", 0.6667, 0.6667, 0.2178], ["C", 0.8333, 0.0, 0.2178], ["C", 0.6667, 0.1667, 0.2178], ["C", 0.8333, 0.5, 0.2178], ["C", 0.0, 0.8333, 0.2178], ["C", 0.0, 0.3333, 0.2178], ["H", 0.1667, 0.6667, 0.2396], ["H", 0.3333, 0.0, 0.2396], ["H", 0.1667, 0.1667, 0.2396], ["H", 0.3333, 0.5, 0.2396], ["H", 0.5, 0.8333, 0.2396], ["H", 0.5, 0.3333, 0.2396], ["H", 0.6667, 0.6667, 0.2396], ["H", 0.8333, 0.0, 0.2396], ["H", 0.6667, 0.1667, 0.2396], ["H", 0.8333, 0.5, 0.2396], ["H", 0.0, 0.8333, 0.2396], ["H", 0.0, 0.3333, 0.2396], ["Sr", 0.1614, 0.4426, 0.7934], ["O", 0.8275, 0.6377, 0.5922], ["O", 0.2739, 0.1129, 0.6623], ["Sr", 0.87, 0.7429, 0.8134], ["O", 0.0163, 0.3111, 0.9148], ["O", 0.8575, 0.0686, 0.6401], ["Sr", 0.1463, 0.7208, 0.7502], ["Sr", 0.3818, 0.5828, 0.6242], ["O", 0.284, 0.9552, 0.8294], ["Sr", 0.467, 0.7764, 0.6876], ["O", 0.5869, 0.2566, 0.7602], ["O", 0.9818, 0.9379, 0.845], ["O", 0.514, 0.5135, 0.9674], ["O", 0.913, 0.3115, 0.691], ["O", 0.264, 0.8208, 0.7036], ["O", 0.3223, 0.6321, 0.8342], ["O", 0.537, 0.8492, 0.641], ["O", 0.0777, 0.6678, 0.8558], ["O", 0.8585, 0.4654, 0.6472], ["O", 0.9062, 0.6495, 0.7257], ["Sr", 0.7066, 0.6908, 0.9332], ["Sr", 0.4021, 0.356, 0.6788], ["O", 0.507, 0.5112, 0.5915], ["O", 0.311, 0.6303, 0.9657], ["O", 0.6282, 0.0749, 0.6934], ["Sr", 0.8091, 0.8013, 0.7438], ["Sr", 0.1447, 0.1153, 0.62], ["Sr", 0.4373, 0.6242, 0.8786], ["O", 0.0088, 0.0399, 0.7238], ["Sr", 0.4703, 0.8347, 0.9395], ["Sr", 0.1099, 0.9167, 0.688], ["Sr", 0.0316, 0.6899, 0.9369], ["O", 0.0663, 0.4509, 0.7498], ["Sr", 0.4609, 0.0402, 0.7871], ["Hf", 0.1574, 0.0999, 0.7543], ["O", 0.6628, 0.8581, 0.5903], ["Hf", 0.2064, 0.7445, 0.8226], ["O", 0.6373, 0.1705, 0.6366], ["Hf", 0.193, 0.4619, 0.9364], ["O", 0.3369, 0.7564, 0.7885], ["O", 0.257, 0.9903, 0.7556], ["Hf", 0.7251, 0.2645, 0.6721], ["O", 0.1676, 0.3342, 0.5943], ["Hf", 0.4703, 0.3493, 0.9433], ["O", 0.631, 0.347, 0.6949], ["Sr", 0.8163, 0.9388, 0.878], ["Sr", 0.7623, 0.6089, 0.6806], ["O", 0.6775, 0.8386, 0.9655], ["O", 0.2496, 0.2702, 0.7818], ["O", 0.5195, 0.015, 0.5903], ["O", 0.8237, 0.1725, 0.59], ["Hf", 0.9982, 0.6508, 0.6196], ["Sr", 0.004, 0.0892, 0.9443], ["Sr", 0.8246, 0.0273, 0.688], ["Sr", 0.4876, 0.4086, 0.7599], ["O", 0.6007, 0.6557, 0.7836], ["O", 0.8556, 0.6791, 0.9667], ["Hf", 0.5203, 0.754, 0.8066], ["Sr", 0.8185, 0.3906, 0.7368], ["O", 0.8478, 0.1555, 0.967], ["O", 0.0006, 0.4856, 0.964], ["Sr", 0.0931, 0.5805, 0.6819], ["O", 0.9837, 0.4983, 0.591], ["O", 0.2361, 0.6193, 0.9083], ["O", 0.627, 0.9572, 0.7952], ["Sr", 0.8576, 0.0532, 0.8129], ["O", 0.967, 0.9663, 0.591], ["O", 0.1634, 0.32, 0.9675], ["O", 0.352, 0.1686, 0.5932], ["O", 0.6535, 0.7947, 0.8384], ["O", 0.5233, 0.0328, 0.9651], ["O", 0.6184, 0.4012, 0.9159], ["Sr", 0.5955, 0.3719, 0.6138], ["O", 0.0404, 0.671, 0.7981], ["Sr", 0.1185, 0.8844, 0.8756], ["O", 0.1664, 0.6602, 0.6382], ["Sr", 0.772, 0.2807, 0.9389], ["O", 0.1858, 0.8466, 0.9661], ["Sr", 0.4417, 0.1001, 0.7164], ["O", 0.9543, 0.8783, 0.9103], ["O", 0.3243, 0.1745, 0.9655], ["O", 0.0451, 0.2766, 0.8319], ["Hf", 0.6751, 0.0177, 0.6173], ["Sr", 0.1248, 0.3333, 0.7157], ["O", 0.5741, 0.5265, 0.6476], ["Sr", 0.9845, 0.3323, 0.623], ["O", 0.692, 0.7783, 0.7024], ["Sr", 0.1816, 0.127, 0.8226], ["O", 0.3323, 0.6943, 0.5903], ["O", 0.966, 0.7753, 0.6484], ["O", 0.9917, 0.9777, 0.7832], ["O", 0.6096, 0.8078, 0.9034], ["O", 0.2764, 0.503, 0.6818], ["Sr", 0.3424, 0.919, 0.6251], ["O", 0.3077, 0.2535, 0.727], ["Sr", 0.0719, 0.4462, 0.8696], ["Sr", 0.7626, 0.774, 0.6224], ["O", 0.1405, 0.818, 0.5929], ["O", 0.6374, 0.3398, 0.9677], ["O", 0.3446, 0.4188, 0.9204]]}, "definitions": "The barrier for holes is the channel's valence edge less the insulator's, and that for electrons is the insulator's conduction edge less the channel's. By our own rule, the glass's valence edge passes over one filled level for every 20 anions, which in oxides usually puts it 0.2 to 0.7 eV under the highest, and with nitrogen can put it further. Its conduction edge passes over up to as many empty levels that are spread over fewer than ten atoms.", "run_times": ["r²SCAN and HSE06 on the channel's crystal (8 atoms): 8 s on 16 vCPUs (Intel Xeon).", "melt, quench and vibrations of the glass with PET-MAD, 6 runs (99 atoms): 2,639 to 2,759 s each on 4 vCPUs (AMD EPYC).", "r²SCAN relaxation of the glass in the DFT code, 6 runs (99 atoms): 403 to 711 s each on 16 vCPUs (AMD EPYC).", "levels of the glass in the DFT code, once with HSE06 and twice with dielectric-dependent PBE0, 6 runs (99 atoms): 349 to 619 s each on 16 vCPUs (AMD EPYC).", "melt and quench of the insulator on the channel with PET-MAD, 10 runs (268 atoms): 705 to 1,721 s each on 16 vCPUs (AMD EPYC, Intel Xeon).", "r²SCAN relaxation of the stack in the DFT code, 10 runs (364 atoms): 323 to 505 s each on 16 vCPUs (AMD EPYC, Intel Xeon)."]}